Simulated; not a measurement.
{"formula": "SnV4O12", "space_group": "C2", "property": "band gap", "method": {"name": "HSE06, without phonons or spin–orbit coupling, but for the values that name the coupling", "program": "dft"}, "notes": ["HSE06's band edges were sought on its k-mesh, at points where the ground state's bands lie at or near their edges, and where its own levels pointed to a narrower gap. So a place that symmetry doesn't fix is usually taken from those bands, and is only rough.", "The change that spin–orbit coupling makes to the gap is from HSE06 made self-consistent with it.", "Coordinates of k are in the reciprocal axes of the conventional cell."], "structure": {"cell": {"a": 10.219, "b": 8.897, "c": 5.867, "beta": 110}, "sites": [["Sn", "2a", 0, -0.0071, 0], ["V", "4c", 0.1966, 0.3287, 0.9781], ["V", "4c", 0.209, 0.5084, 0.4951], ["O", "4c", 0.1163, -0.0001, 0.3557], ["O", "4c", 0.1297, 0.8295, 0.9466], ["O", "4c", 0.1349, 0.4262, 0.7041], ["O", "4c", 0.1332, 0.1519, 0.9425], ["O", "4c", 0.1496, 0.4215, 0.198], ["O", "4c", 0.1667, 0.6805, 0.4633]], "relaxed_in": "r²SCAN", "starting_structure": "a calculated one from the Materials Project"}, "values": {"band_gap_eV": 4.24, "gap_type": "indirect", "valence_top_at": "Γ", "conduction_bottom_at": "near k = (0.81, 0.04, −0.15)", "least_direct_gap_eV": 4.34, "least_direct_gap_at": "near k = (0.76, 0.02, −0.31)", "band_gap_with_spin_orbit_eV": 4.23, "least_direct_gap_with_spin_orbit_eV": 4.33}, "ground_state": {"method": "r²SCAN", "program": "dft", "energy_above_hull_meV_per_atom": 37, "band_gap_eV": 3.05, "band_gap_with_spin_orbit_eV": 3.05, "magnetic_order": "none"}, "notes_on_the_results": {"on_the_method": {"known_error": "In our tests on 35 oxides of early transition metals to which it gave over 4 eV, HSE06's gap was always wider than the measured one, mostly an edge of absorption, by 1.0 eV on average."}}, "run_times": {"this_property": ["HSE06 single point with band energies, 2 runs (17 atoms): 22 s (18 k-points, bands at 2 k-points) and 29 s (30 k-points, bands at 6 k-points) on 16 vCPUs (AMD EPYC).", "HSE06+SOC single point with band energies (17 atoms, 18 k-points, bands at 2 k-points): 3.0 min on 16 vCPUs (AMD EPYC).", "Together these used 62 vCPU-minutes."]}}